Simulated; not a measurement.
{"formula": "C16H10BrN4O3Re", "space_group": "P-1", "property": "Bader charges", "method": {"name": "r²SCAN+rVV10, with Bader's analysis of the density", "program": "our DFT code", "known_error": "In our tests on over 100 crystals, our DFT code's and VASP's mean charges of an element differed by 0.01 e in the median, and by about 0.3 e at most, in perchlorates, where our DFT code's match a calculation with all the electrons."}, "notes": ["Sites are numbered by element in the order of the structure's list, and are given only where an element's atoms differ by 0.05 e or more.", "A Bader charge is not an oxidation state: in a salt it's usually smaller, and in an alloy it also counts how the atoms share the space.", "Our own script averages the atoms' charges, and gives any maximum of the density on a bond between two like atoms of a non-metal or metalloid to those atoms.", "The values leave out spin–orbit coupling.", "The remaining notes are on the crystal's structure and ground state.", "In a crystal of molecules, the gap in r²SCAN+rVV10 was typically 35 to 45% narrower than by G₀W₀ in our tests.", "With spin–orbit coupling a gap in r²SCAN+rVV10 is usually too narrow, so it needn't be nearer the real one than the gap without."], "caution": "The crystal's structure or ground state is in some doubt; see the notes after the results.", "structure": {"cell": {"a": 6.647, "b": 10.792, "c": 12.223, "alpha": 68.39, "beta": 88.28, "gamma": 81.9}, "sites": [["Re", "2i", 0.0743, 0.2884, 0.2738], ["C", "2i", 0.0659, 0.6414, 0.8762], ["C", "2i", 0.077, 0.4672, 0.3126], ["C", "2i", 0.1018, 0.1108, 0.2672], ["C", "2i", 0.1059, 0.1998, 0.8998], ["C", "2i", 0.1038, 0.664, 0.3352], ["C", "2i", 0.1309, 0.3277, 0.8215], ["C", "2i", 0.2152, 0.5665, 0.4236], ["C", "2i", 0.2583, 0.1274, 0.9833], ["C", "2i", 0.2758, 0.0947, 0.5233], ["C", "2i", 0.2665, 0.3179, 0.485], ["C", "2i", 0.3049, 0.3842, 0.8253], ["C", "2i", 0.3182, 0.3286, 0.1914], ["C", "2i", 0.3715, 0.0665, 0.6305], ["C", "2i", 0.4123, 0.1751, 0.6571], ["C", "2i", 0.4326, 0.183, 0.9884], ["C", "2i", 0.4551, 0.3116, 0.91], ["O", "2i", 0.1222, 0.0031, 0.265], ["O", "2i", 0.1428, 0.6027, 0.9682], ["O", "2i", 0.4635, 0.3591, 0.1403], ["N", "2i", 0.0185, 0.6017, 0.2691], ["N", "2i", 0.1969, 0.4476, 0.4087], ["N", "2i", 0.2239, 0.2214, 0.4481], ["N", "2i", 0.3574, 0.302, 0.5844], ["H", "2i", 0.0322, 0.8416, 0.1038], ["H", "2i", 0.0725, 0.7708, 0.315], ["H", "2i", 0.2397, 0.0282, 0.0456], ["H", "2i", 0.2396, 0.0147, 0.497], ["H", "2i", 0.3, 0.5706, 0.4955], ["H", "2i", 0.3226, 0.4832, 0.7619], ["H", "2i", 0.4118, 0.963, 0.6894], ["H", "2i", 0.4116, 0.6437, 0.0843], ["H", "2i", 0.4888, 0.1619, 0.7387], ["H", "2i", 0.45, 0.8729, 0.9452], ["Br", "2i", 0.2594, 0.7522, 0.6017]], "relaxed_in": "r²SCAN+rVV10", "starting_structure": "a measured one from the Crystallography Open Database"}, "values": {"mean_charges_e": {"Re": 1.45, "C": 0.45, "O": -1.22, "N": -1.34, "H": 0.1, "Br": -0.62}, "charges_of_unlike_sites_e": {"C1": 0.9, "C2": 0.79, "C3": 0.84, "C4": -0.02, "C5": 0.35, "C6": 0.33, "C7": 0.39, "C8": -0.03, "C9": 0.52, "C10": 1.65, "C11": 0.0, "C12": 0.88, "C13": 0.0, "C14": 0.58, "C15": -0.03, "C16": -0.01, "N1": -1.36, "N2": -1.39, "N3": -1.32, "N4": -1.28, "H1": 0.05, "H2": 0.15, "H3": 0.05, "H4": 0.14, "H5": 0.18, "H6": 0.1, "H7": 0.11, "H8": 0.09, "H9": 0.1, "H10": 0.05}, "mean_basin_volumes_Å3": {"Re": 14.2, "C": 10.4, "O": 19.6, "N": 12.5, "H": 6.7, "Br": 36.5}}, "ground_state": {"method": "r²SCAN+rVV10", "program": "our DFT code", "energy_above_hull_meV_per_atom": 251, "magnetic_order": "none"}, "notes_on_the_results": {"notes": ["The basins leave out 3% of the cell, where the density is under 0.001 electrons per bohr³.", "The remaining notes are on the crystal's structure and ground state.", "The ground state's band edges weren't searched for again with spin–orbit coupling, so its gap with that may be too wide."]}, "run_times": {"this_property": ["Our DFT code, r²SCAN+rVV10 single point with Bader charges (70 atoms, 60 k-points): 74 s on 16 vCPUs (Intel Xeon)."]}}